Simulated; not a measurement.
{"formula": "Sb3O7F", "space_group": "Cmmm", "property": "orbital make-up of the electronic states", "method": {"name": "r²SCAN, with Löwdin's projections of the states", "program": "our DFT code", "known_error": "In our tests on 61 crystals, our DFT code and VASP agreed within 0.05 eV on a centre and 1 point on a share nine times in ten, but another choice of orbitals often changes a share by 10 to 60% of itself, and typically moves a centre by 0.1 eV, or by 0.3 for an early metal's d and 0.7 for a metal's p."}, "notes": ["Our DFT code projects the states on free atoms' orbitals, made orthogonal by Löwdin's method, and our own script averages over energy, so counts and shares are approximate.", "A shell's centre is the mean energy of the middle 80% of its filled states, over all its element's atoms, and its marks are the means around their 10% and 90% points. Its count includes its share of the bonds, so a formally empty shell has one too.", "What a shell has below the lowest energy that is counted, as in the 2s bands of N, O and F, is left out, so its count can be short.", "Energies are from the valence-band top, and states are counted down to −12 eV, or −17 for Sb 5s. A shell may have gaps between its marks, so its centre is a mean and needn't be a level. Weight in a distant band can pull a mark far out, and the centre too.", "The shares of the highest filled and the lowest empty state are means over any states that are degenerate with them. Those within 0.3 eV can differ, since a flatter band nearby can outweigh that state.", "The rest of the states lies in shells that aren't named, such as most elements' outer s, or in no orbital, as between the atoms.", "These states are calculated without spin–orbit coupling, which would split Sb 5p."], "caution": "Some of these results are doubtful; see the notes after them.", "structure": {"cell": {"a": 6.398, "b": 10.831, "c": 3.777}, "sites": [["Sb", "2a", 0, 0, 0], ["Sb", "4i", 0, 0.3041, 0], ["O", "2d", 0, 0, 0.5], ["O", "4j", 0, 0.3184, 0.5], ["O", "8p", 0.1907, 0.1465, 0], ["F", "2b", 0.5, 0, 0]], "relaxed_in": "r²SCAN", "starting_structure": "a calculated one from the Materials Project"}, "values": {"filled_shells": {"Sb 5s": {"electrons_per_atom": 0.6, "centre_eV": -9.12, "lower_mark_eV": -10.8, "upper_mark_eV": -5.7}, "Sb 5p": {"electrons_per_atom": 1.0, "centre_eV": -5.49, "lower_mark_eV": -7.9, "upper_mark_eV": -2.8}, "O 2p": {"electrons_per_atom": 5.1, "centre_eV": -2.82, "lower_mark_eV": -7.2, "upper_mark_eV": -0.8}, "F 2p": {"electrons_per_atom": 5.6, "centre_eV": -4.18, "lower_mark_eV": -7.0, "upper_mark_eV": -2.4}}, "shares_within_0.3_eV_of_the_valence_band_top_percent": {"O 2p": 98, "the rest": 1}, "shares_within_0.3_eV_of_the_conduction_band_bottom_percent": {"Sb 5s": 59, "O 2p": 8, "Sb 5p": 1, "the rest": 31}, "shares_of_the_highest_filled_state_percent": {"O 2p": 99, "the rest": 1}, "shares_of_the_lowest_empty_state_percent": {"Sb 5s": 65, "Sb 5p": 1, "O 2p": 1, "the rest": 34}}, "ground_state": {"method": "r²SCAN", "program": "our DFT code", "energy_above_hull_meV_per_atom": 39, "magnetic_order": "none"}, "notes_on_the_results": {"notes": ["At the conduction-band bottom the band is so light that few k-points lie near it, so the shares within 0.3 eV of it may be off by 10 points.", "The remaining notes are on the crystal's structure and ground state.", "In r²SCAN, a gap as narrow as this crystal's is often half the real one, or less."]}, "run_times": {"this_property": ["Our DFT code, r²SCAN single point with density of states (11 atoms, 490 k-points, 1,500-point k-mesh for the density of states): 19 s on 16 vCPUs (AMD EPYC)."]}}